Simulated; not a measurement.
{"property": "adsorption energy", "adsorbate": "Sn(NMe2)4", "adsorbate_name": "tetrakis(dimethylamido)tin", "adsorbate_formula": "C8H24N4Sn", "surface": "TiN(111), with a full layer of O in the places of the next N", "series": ["Adsorption of the compounds M(NMe2)4 on TiN(111), with a full layer of O in the places of the next N, changing the central atom M", "Adsorption of Sn(NMe2)4 on TiN(111), changing how the surface is ended"], "definition": "The energy of the slab with one adsorbate, less those of the relaxed clean slab and the free adsorbate, so that a negative one means binding. It has no zero-point, thermal or spin–orbit term.", "method": "Plane-wave PAW DFT, with a dipole correction and Gaussian smearing of 0.2 eV, extrapolated to none. r²SCAN+rVV10 relaxed the slabs at a cutoff of 570 eV with a shifted 2×2 mesh, and their energies are single points with a shifted 3×3 mesh. rev-vdW-DF2 and vdW-DF2 each relaxed the lowest structure and its references again, with no search of its own (so a looser form may be lower in it) and with the slab scaled to its own lattice, at 510 eV (570 for vdW-DF2). The free adsorbate is in a box, at Γ with 0.01 eV of smearing, relaxed from a conformer that the learned potential OrbMol chose. The DFT code's cutoffs are the middle of a smooth edge, and its single points have its search for lower electronic states. The slab's runs have no spin.", "slab": "The slab was cut from the bulk crystal, with 7 atomic layers, of which 4 are Ti. The lowest 3 are held at the bulk's places. A held layer of O covers its back. Its cell has 48 Ti, 36 N and 24 O, and one adsorbate on one side, which is 1.08 per nm².", "search": "The learned potential PET-MAD with D3 and another learned potential proposed poses from 240 starts and 48 further moves. DFT took a few steps in 10 trials, and went on to relax 4. The search was for the whole molecule, and didn't look for its reactions, whose products may lie much lower. Starts were put in contact, so a barrier may lie between the gas and a structure here.", "known_errors": "This sort of face wasn't checked against measurements. On others r²SCAN+rVV10 mostly bound small adsorbates too strongly, with mean errors of 23% for atoms, radicals and CO on bare metals, 31% for other molecules there and 41% on bare conducting compounds. Against the RPA on its own structures, on Cu, Ru, Mo and TiN, r²SCAN+rVV10 bound molecules more strongly by 0.42 eV on average (44%, in 38 cases), and atoms and radicals by 0.45 eV (12%, in 17). rev-vdW-DF2 did so by 21% and 13%. In 70 random cases, two searches that were at least as thorough as this one differed by over 0.05 eV in five (by up to 1.2 eV, or about 50%), and in a sixth only one of them found a minimum with the molecule whole. So a lower structure is missed in a few per cent or more. In 25 cases, 1.3 to 2 times the area moved the energy by 0.02 eV on average (1%), and 0.19 at most. On ten metallic faces two more held layers moved CO's and O's energies by 0.06 eV on average (2%), and by 0.13 at most.", "notes": ["The full, ordered layer is an idealised ending."], "adsorption_energy_eV": {"r²SCAN+rVV10": -1.75, "rev-vdW-DF2": -1.54, "vdW-DF2": -2.09}, "agreement": "The 3 functionals agree on the sign. They span 0.55 eV, or 31% of r²SCAN+rVV10's value.", "in_r²SCAN+rVV10": {"geometry": {"about": "A bond here is a distance within 0.4 Å of the sum of two covalent radii, or 0.3 Å with H.", "binding": "2 of its N are each bonded to 1 Ti of the surface. Within the slab 3 Ti–N bonds opened.", "bonds_to_the_surface": {"adsorbate N (which had bonds to 2 C and 1 Sn) to surface Ti (which had 3 N and 3 O among its neighbours)": {"ang": [2.27, 2.42], "bond_index_ICOBI": [0.39, 0.28]}}, "height_of_its_lowest_C_over_the_outermost_O_ang": 2.57, "its_most_changed_bonds_free_and_adsorbed_ang": {"Sn–N": [[2.033, 2.095], [2.033, 2.08], [2.033, 2.006], [2.033, 2.022]], "C–N": [[1.451, 1.482], [1.451, 1.482], [1.451, 1.48], [1.451, 1.479]], "C–H": [[1.102, 1.092], [1.102, 1.093], [1.098, 1.089], [1.098, 1.09]]}, "largest_move_in_the_slab_but_for_H_ang": {"Ti": 1.73}, "shortest_distance_to_its_periodic_images_ang": 3.73}, "parts_of_the_energy_eV": {"straining_the_slab": 1.75, "straining_the_adsorbate": 0.75, "between_its_periodic_images_without_the_slab": -0.05, "joining_the_two_in_those_shapes": -4.2}, "rVV10's_term_within_the_whole_eV": -0.77, "bader_charges_e": {"net_on_the_adsorbate's_atoms": 0.22, "at_its_closest_bonds_before_and_after": {"adsorbate N (which had bonds to 2 C and 1 Sn)": [-1.23, -1.24], "surface Ti (which had 3 N and 3 O among its neighbours)": [2.09, 2.19]}}, "dipole_of_the_free_adsorbate_debye": 0.0, "work_function_clean_and_covered_eV": [5.64, 2.31], "d_band_centre_of_the_clean_site_from_the_fermi_level_eV": {"Ti": 0.69}, "other_relaxed_structures": [{"binding": "1 of its N is bonded to 1 Ti of the surface. Within the slab 3 Ti–N bonds opened.", "closest_bonds": ["adsorbate N (which had bonds to 2 C and 1 Sn) to surface Ti (which had 3 N and 3 O among its neighbours), 2.08 Å"], "energy_from_the_same_zero_eV": -1.7}, {"binding": "No atom of it is within bonding distance of the surface, and it has no ordinary hydrogen bond.", "energy_from_the_same_zero_eV": -0.91}], "structure": {"about": "In Å, from the slab's nearest atom, with z along the outward normal.", "cell_ang": [[10.347, 0.0, 0.0], [-5.174, 8.961, 0.0], [0.0, 0.0, 33.0]], "adsorbate": ["Sn -2.30 2.48 4.00", "C -4.88 1.25 3.02", "N -4.14 1.71 4.20", "C -5.03 2.32 5.18", "H -5.50 2.03 2.57", "H -5.54 0.42 3.30", "H -4.21 0.88 2.24", "H -4.46 2.72 6.03", "H -5.72 1.56 5.56", "H -5.63 3.13 4.75", "C -0.31 3.48 6.04", "N -1.58 2.81 5.85", "C -1.82 1.80 6.87", "H -0.13 4.22 5.26", "H 0.55 2.79 6.05", "H -0.31 4.02 7.00", "H -1.91 2.27 7.85", "H -2.74 1.26 6.66", "H -1.00 1.06 6.93", "C -1.22 5.14 2.87", "N -2.26 4.10 2.67", "C -3.59 4.76 2.64", "H -1.37 5.67 3.82", "H -0.22 4.70 2.85", "H -1.27 5.86 2.05", "H -3.57 5.58 1.92", "H -3.83 5.17 3.63", "H -4.36 4.06 2.33", "C -1.43 0.03 2.61", "N -1.11 1.48 2.61", "C 0.33 1.64 2.93", "H -2.44 -0.14 2.25", "H -1.32 -0.40 3.62", "H -0.74 -0.49 1.94", "H 0.61 2.70 2.97", "H 0.92 1.18 2.13", "H 0.59 1.17 3.88"], "nearest_atoms_of_the_slab": ["O 0.00 0.00 0.00", "Ti -1.72 2.95 0.79", "O -0.01 5.98 0.01", "O -2.56 4.42 0.05", "O -5.18 5.98 0.00", "O -5.19 -0.01 0.01", "O -2.61 -1.50 0.00", "O -2.62 1.51 0.15", "O -5.18 2.99 0.02", "O 2.58 1.49 0.01", "O -0.02 3.00 0.18", "O -2.60 7.46 0.01", "Ti -1.71 5.93 -1.04", "Ti -1.71 0.04 -1.04", "Ti 0.81 1.51 -1.03", "Ti -4.28 4.44 -1.03", "Ti -4.31 1.53 -1.03", "Ti 0.86 -1.48 -0.90", "Ti -6.90 3.01 -0.88", "Ti -4.32 -1.49 -0.88", "N -0.84 4.53 -2.23", "N -3.52 2.99 -2.23", "N -0.85 1.45 -2.22"]}}, "as_the_other_functionals_relaxed_it": {"rev-vdW-DF2": {"lattice_longer_by_percent": 0.1, "bond_from_its_N_to_Ti_ang": 2.29}, "vdW-DF2": {"lattice_longer_by_percent": 2.5, "bond_from_its_N_to_Ti_ang": 2.34}}, "orbital_levels_from_the_vacuum_eV": {"about": "An empty level within 1.2 eV of the vacuum is left out.", "r²SCAN+rVV10": {"free_adsorbate": {"highest_filled": -4.72}}}, "runs_below": "They are those on the slab with its adsorbate, and any that ran out of memory. The references' had like inputs, and are left out with their warnings. The first steps were stopped after six on purpose, which the DFT code can call a failure.", "run_times": ["run in the DFT code that needed more memory, 2 runs: 44 to 460 s each on 8 vCPUs (AMD EPYC).", "relaxations with a learned potential, and not DFT (145 atoms): 52 s on one shared H100.", "search for poses with the learned potential PET-MAD-S 1.6.0 and D3 (145 atoms): 2,300 s on 16 vCPUs (AMD EPYC).", "r²SCAN+rVV10 first steps from several poses in the DFT code, 3 runs (145 atoms): 506 to 1,292 s each on 8 vCPUs (AMD EPYC, Intel Xeon).", "r²SCAN+rVV10 relaxation, 4 runs (145 atoms): 230 to 1,745 s each on 8 vCPUs (Intel Xeon).", "r²SCAN+rVV10 single point, 3 runs (145 atoms): 307 to 988 s each on 16 vCPUs (AMD EPYC, Intel Xeon).", "rev-vdW-DF2 relaxation (145 atoms): 979 s on 8 vCPUs (Intel Xeon).", "rev-vdW-DF2 single point (145 atoms): 81 s on 16 vCPUs (AMD EPYC).", "vdW-DF2 relaxation (145 atoms): 644 s on 8 vCPUs (Intel Xeon).", "vdW-DF2 single point (145 atoms): 118 s on 16 vCPUs (AMD EPYC)."]}